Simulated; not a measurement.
{"formula": "YRhIn", "space_group": "P-62m", "property": "phonon-limited electrical resistivity", "method": {"name": "An attempt at harmonic phonons and their coupling to the electrons by linear response in r²SCAN, without spin–orbit coupling, and then at the Boltzmann equation, whose result our own script scales to the converged plasma energy", "program": "dft", "known_error": "In our tests, several metals that have been made had an imaginary phonon in PBEsol, and of the 48 that didn't, three had one in r²SCAN."}, "notes": ["The DFT code relaxed the crystal again in r²SCAN, where its volume is the same. Linear response gave its harmonic phonons and their coupling to the electrons, on a mesh that stands for a supercell 12 Å wide. The electrons' smearing of 0.4 eV, with which the phonons were calculated, can hide a weak charge-density wave. For the sums over the Fermi surface, the phonons and their coupling were interpolated onto a much denser mesh.", "The remaining notes are on the crystal's structure and ground state.", "A real form can lie above another if it is made at high pressure or temperature. DFT can also misrank two forms, as r²SCAN puts rutile above anatase, and hcp Co above bcc."], "caution": "Some of these results are doubtful; see the notes after them.", "structure": {"cell": {"a": 7.484, "c": 3.921}, "sites": [["Y", "3f", 0.407, 0, 0], ["Rh", "1a", 0, 0, 0], ["Rh", "2d", "1/3", "2/3", 0.5], ["In", "3g", 0.7443, 0, 0.5]], "relaxed_in": "r²SCAN", "starting_structure": "a calculated one from the Materials Project"}, "values": {"resistivity_300K_microohm_cm": null}, "ground_state": {"method": "r²SCAN", "program": "dft", "energy_above_hull_meV_per_atom": 6, "magnetic_order": "none"}, "notes_on_the_results": {"notes": ["No value is given. In r²SCAN it has an imaginary harmonic phonon, of 2.0i meV at q = (0.5, 0, 0.5) in the reciprocal axes of the cell that is given. The crystal may distort, or be held by its atoms' own motion, or the functional may be wrong. A mode this small can also come from too few k-points. In that phonon, Rh has 51% of the atoms' mean square displacement and In 42%. That displacement is 53% along c and 47% in the plane of a and b. Of the mean square motion between Rh and its nearest neighbours (In and Y), 13% is along the bonds and the rest across them. The interpolated phonons have a larger imaginary one, of 3.3i meV at q = (0.36, 0.29, 0.5) in the reciprocal axes of the cell that is given, which may be a real instability or the interpolation's fault. There were 2 runs, in which the phonons' mesh, the k-points and the Fermi surface's mesh stood for supercells of the following widths. At 12, 35 and 94 Å, some phonons came out imaginary between the calculated wavevectors, and λ was 0.52. At 15, 30 and 105 Å, a calculated phonon was imaginary, at 2.0i meV. The last run that gave numbers is the one at 12, 35 and 94 Å.", "The run's numbers follow all the same. They may be far off.", "By the Boltzmann equation, phonons give a perfect crystal 56.8 μΩ cm at 300 K, as the inverse of its mean conductivity. It is 73.3 in the plane of a and b, and 39.1 along c.", "Carriers, in r²SCAN: a plasma energy of 3.37 eV, 0.58 states per eV per atom at the Fermi level, and a root mean square speed of 0.40 × 10⁶ m/s. The plasma energy is a root mean square over directions. It is 2.92 in the plane of a and b, and 4.13 along c.", "Scattering: λ = 0.52, and λ_tr = 0.57 with each collision counted by how much it turns the current. Half of λ_tr comes from phonons under 10.8 meV. The lifetime, by Drude's formula, is 7.58 fs.", "In μΩ cm, the resistivity is 1207 λ_tr over the square of the plasma energy in eV, times 0.98 for how fully 300 K excites the phonons, and times 0.95 for the rest: the current favours the states that scatter least, and the bands change within kT of the Fermi level. With only the temperature and the phonons' excitation changed, as in Ziman's formula, it rises by 0.346% per K at 300 K, and falls to 12 μΩ cm at 77 K, where that formula errs high. Half of the resistivity at 77 K comes from phonons under 9.2 meV.", "The mean free path, weighted by the current, is 3.90 nm. A square wire 8 nm wide along c, the best of three directions at right angles, would have 46.6 μΩ cm, if its walls scatter every electron diffusely. That isn't converged, so it isn't among the values.", "By Drude's formula, the resistivity is scaled from the plasma energy on the Fermi surface's mesh to the converged one. The mean free path isn't scaled, and its change with the mesh isn't given. With an eighth of the points on the mesh for the Fermi surface, the resistivity comes out 5% higher, and changes by up to 5% along single directions, and the wire's differs by 27%. That is usually mostly the coarser mesh's own error, and no error bar. The full mesh's density of states is within 3% of the converged one. These numbers are from the run at 12, 35 and 94 Å. The usual correction of the interpolated phonons, from the Fermi surface's mesh, couldn't be had, so they are interpolated plainly, which can put λ a fifth or more off.", "The remaining notes are on the crystal's structure and ground state.", "The crystal lies 6 meV per atom above another structure of this formula, one built by analogy with a form of LuRhIn, in space group Pnma."]}, "run_times": {"this_property": ["r²SCAN single point, 2 runs (9 atoms): 8 s (54 k-points) and 24 s (637 k-points) on 4 vCPUs (AMD EPYC).", "r²SCAN relaxation (9 atoms, 250 k-points, 5 steps): 28 s on 4 vCPUs (AMD EPYC).", "r²SCAN DFPT electron–phonon coupling with its ground state, Boltzmann resistivity and Eliashberg equations (9 atoms, 324 k-points, 12-point q-mesh, 6,144-point fine k- and q-mesh): 34 min on 60 vCPUs (AMD EPYC).", "r²SCAN DFPT electron–phonon coupling with its ground state, Boltzmann resistivity and Eliashberg equations, stopped early after an imaginary phonon (9 atoms, 128 k-points, 16-point q-mesh): 15 min on 60 vCPUs (AMD EPYC).", "Together these used 49 vCPU-hours."]}}